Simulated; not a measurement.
{"formula": "CaLaPt4In2", "space_group": "P-6m2", "property": "orbital make-up of the electronic states", "method": {"name": "r²SCAN, with Löwdin's projections of the states", "program": "our DFT code", "known_error": "In our tests on 61 crystals, our DFT code and VASP agreed within 0.05 eV on a centre and 1 point on a share nine times in ten, but another choice of orbitals often changes a share by 10 to 60% of itself, and typically moves a centre by 0.1 eV, or by 0.3 for an early metal's d and 0.7 for a metal's p."}, "notes": ["Our DFT code projects the states on free atoms' orbitals, made orthogonal by Löwdin's method, and our own script averages over energy, so counts and shares are approximate.", "A shell's centre is the mean energy of the middle 80% of its filled states, over all its element's atoms, and its marks are the means around their 10% and 90% points. Its count includes its share of the bonds, so a formally empty shell has one too.", "Energies are from the Fermi level, and states are counted down to −12 eV, or −17 for La 5d, In 5s and In 5p. A shell may have gaps between its marks, so its centre is a mean and needn't be a level. Weight in a distant band can pull a mark far out, and the centre too.", "Densities of states are of both spins, and are converged to about 5%, except beside narrow peaks and in dips. Those at the Fermi level are averaged over about 0.1 eV, so beside a steep edge they take in its tail.", "The rest of the states lies in shells that aren't named, such as most elements' outer s, or in no orbital, as between the atoms. Most metals' empty p shells aren't projected on, so their neighbours' counts and shares take in part of that weight.", "The empty d shell of Ca is projected on for the shares, and not for the counts.", "The d shells of Ca and La are wide enough to take in part of the neighbours' states, so their weight in the filled states and at the Fermi level can be too high.", "The f shell of La is empty in the free atom, so its count is mixed in from other states, and its weight in the filled states and at the Fermi level depends much on the projection.", "These states are calculated without spin–orbit coupling, which would split In 5p and Pt 5d."], "values": {"filled_shells": {"La 5d": {"electrons_per_atom": 2.1, "centre_eV": -2.83, "lower_mark_eV": -5.9, "upper_mark_eV": -0.4}, "La 4f": {"electrons_per_atom": 0.2, "centre_eV": -2.39, "lower_mark_eV": -4.3, "upper_mark_eV": -0.5}, "Pt 5d": {"electrons_per_atom": 9.1, "centre_eV": -2.98, "lower_mark_eV": -4.4, "upper_mark_eV": -1.6}, "In 5s": {"electrons_per_atom": 1.3, "centre_eV": -6.08, "lower_mark_eV": -7.9, "upper_mark_eV": -1.2}, "In 5p": {"electrons_per_atom": 2.1, "centre_eV": -3.43, "lower_mark_eV": -5.9, "upper_mark_eV": -0.5}}, "states_at_the_fermi_level_per_eV_per_atom": 0.39, "mean_states_per_eV_per_atom_in_ranges_from_the_fermi_level": {"−1.5 to 0 eV": 0.48, "−0.3 to 0 eV": 0.38, "0 to 0.3 eV": 0.46, "0 to 1.5 eV": 0.42}, "shares_at_the_fermi_level_percent": {"In 5p": 30, "Pt 5d": 22, "La 5d": 16, "Ca 3d": 7, "In 5s": 4, "La 4f": 2, "the rest": 18}, "states_at_the_fermi_level_per_eV_per_atom_of_its_element": {"Ca 3d": 0.23, "La 5d": 0.52, "La 4f": 0.054, "Pt 5d": 0.18, "In 5s": 0.067, "In 5p": 0.47}}, "structure": {"cell": {"a": 4.601, "c": 9.241}, "sites": [["Ca", "1a", 0, 0, 0], ["La", "1d", "1/3", "2/3", 0.5], ["Pt", "2g", 0, 0, 0.3301], ["Pt", "2h", "1/3", "2/3", 0.1621], ["In", "2i", "2/3", "1/3", 0.2364]], "relaxed_in": "r²SCAN", "starting_structure": "a calculated one from the Open Quantum Materials Database"}, "ground_state": {"method": "r²SCAN", "program": "our DFT code", "energy_above_hull_meV_per_atom": 49, "magnetic_order": "none"}, "notes_on_the_results": {"notes": ["Within 1.5 eV of the Fermi level the density of states, per eV and atom and averaged over about 0.1 eV, is highest (0.83) at −1.30 eV. Within 1.5 eV of the Fermi level it is lowest (0.24) at +1.15 eV."]}, "run_times": {"this_property": ["Our DFT code, r²SCAN single point with density of states, 2 runs (8 atoms, 324 k-points, 2,023-point k-mesh for the density of states): 75 to 77 s each on 4 vCPUs (AMD EPYC).", "Of these, the runs added for the analysis of the shells (methods run: r²SCAN) used 5.1 vCPU-minutes.", "Of these, the runs added for the analysis of the Fermi level (methods run: r²SCAN) used 5.0 vCPU-minutes.", "A calculation may also rest on runs that weren't added for it."]}}